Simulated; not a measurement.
{"formula": "CsKMn2Cl6", "space_group": "C2/c", "property": "refractive index and optical absorption", "method": {"name": "r²SCAN+U+rVV10 by independent particles, moved to HSE06's gap, without excitons, local fields, phonons or spin–orbit coupling", "program": "dft", "known_error": "We have no test on magnets, and in our tests on 54 other crystals with direct gaps over 1.2 eV, it missed the refractive index measured below the gap by 3% on average."}, "notes": ["In a magnet one shift for all transitions is crude, and those within an ion's own shell, which colour many such crystals, are missing.", "The onsets share the error of HSE06's gap. We have no test on such salts of divalent manganese, and in our tests on ten ionic halides without moments, to which it gave 4 to 6 eV, HSE06 was 1.1 to 2.6 eV narrower than the measured band gap.", "The remaining notes are on the crystal's structure and ground state.", "In our tests on five chlorides and bromides, the gap in r²SCAN with a U was up to 1.5 eV too narrow.", "r²SCAN+U+rVV10 can choose the wrong magnetic order, or give one to a crystal that really has none."], "values": {"refractive_index_at_long_wavelengths": 1.61, "electronic_permittivity": 2.61, "refractive_index_at_589_nm": 1.64, "refractive_index_at_589_nm_by_polarisation": {"at 11° from c": 1.62, "along b": 1.64, "at 25° from a": 1.64}, "birefringence_at_long_wavelengths": 0.019, "birefringence_at_589_nm": 0.019, "abbe_number": 42, "onset_of_direct_absorption_at_1_per_μm_eV": 5.69, "onset_above_band_gap_eV": 0.09, "onset_of_direct_absorption_at_10_per_μm_eV": 6.02, "direct_absorption_at_589_nm_per_μm": 0, "efficiency_of_an_ideal_solar_cell_0.5_μm_thick_by_direct_absorption_percent": 0.0}, "structure": {"cell": {"a": 14.17, "b": 12.64, "c": 7.331, "beta": 103.79}, "sites": [["Cs", "4e", 0, 0.1844, 0.25], ["K", "4e", 0, 0.6042, 0.25], ["Mn", "8f", 0.2185, 0.092, 0.7577], ["Cl", "8f", 0.1132, 0.4148, 0.1573], ["Cl", "8f", 0.1417, 0.0284, 0.0027], ["Cl", "8f", 0.1617, 0.2612, 0.6684]], "relaxed_in": "r²SCAN+U+rVV10 (U = 1.7 eV on Mn)", "starting_structure": "a calculated one from the Alexandria database"}, "ground_state": {"method": "r²SCAN+U+rVV10", "program": "dft", "energy_above_hull_meV_per_atom": 98, "magnetic_order": "antiferromagnetic"}, "notes_on_the_results": {"notes": ["Every transition is moved up by 0.82 eV, which makes the least direct gap 5.61 eV, as in HSE06. That is also its band gap.", "The transition across r²SCAN+U+rVV10's least direct gap, at Γ, is weak: its Kane energy 2|p|²/m is 0.54 eV, as a mean over polarisations. The first transition at that point whose mean Kane energy is 1 eV or more lies 0.22 eV higher.", "Some polarisation reaches 1 per μm at 5.65 eV, and at 5.82 eV all of them do, a spread of 0.18 eV. The first polarisation lies nearly perpendicular to the bc plane and the last nearly perpendicular to the ab plane, 72° apart.", "Up to 13 eV, the mean ε₂, smoothed by 0.1 eV, has peaks of 0.95 at 6.3 eV, 2.1 at 7.0 eV and 3.4 at 10.0 eV."]}, "run_times": {"this_property": ["HSE06 single point with band energies (20 atoms, 12 k-points, bands at 4 k-points, spin-polarised): 2.5 min on 16 vCPUs (Intel Xeon).", "r²SCAN+U+rVV10 single point with independent-particle optics (20 atoms, 75 k-points, 221 bands, k·p interpolation between the k-points, spin-polarised): 6.2 min on 16 vCPUs (Intel Xeon).", "r²SCAN+U+rVV10 single point with independent-particle optics (20 atoms, 75 k-points, 1 k-point for the optics, 80 empty bands, spin-polarised): 2.7 min on 16 vCPUs (Intel Xeon).", "Together these used 3.0 vCPU-hours."]}}